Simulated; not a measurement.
{"formula": "AcUHfS6", "space_group": "P-31c", "property": "orbital make-up of the electronic states", "method": {"name": "r²SCAN+rVV10, with Löwdin's projections of the states", "program": "our DFT code", "known_error": "In our tests on 61 crystals, our DFT code and VASP agreed within 0.05 eV on a centre and 1 point on a share nine times in ten, but another choice of orbitals often changes a share by 10 to 60% of itself, and typically moves a centre by 0.1 eV, or by 0.3 for an early metal's d and 0.7 for a metal's p."}, "notes": ["Our DFT code projects the states on free atoms' orbitals, made orthogonal by Löwdin's method, and our own script averages over energy, so counts and shares are approximate.", "A shell's centre is the mean energy of the middle 80% of its filled states, over all its element's atoms, and its marks are the means around their 10% and 90% points. Its count includes its share of the bonds, so a formally empty shell has one too.", "In reality the 5f states of U are much changed by spin–orbit coupling and by correlation, which are left out, so their figures are only a rough guide.", "The shares of the highest filled and the lowest empty state are means over any states that are degenerate with them. Those within 0.3 eV can differ, since a flatter band nearby can outweigh that state.", "The rest of the states lies in shells that aren't named, such as most elements' outer s, or in no orbital, as between the atoms. Most metals' empty p shells aren't projected on, so their neighbours' counts and shares take in part of that weight.", "The d shells of Ac and U are wide enough to take in part of the neighbours' states, so their weight in the filled states can be too high.", "The f shell of Ac is empty in the free atom, so its count is mixed in from other states, and its weight in the filled states depends much on the projection.", "These states are calculated without spin–orbit coupling, which would split Hf 5d.", "The remaining notes are on the crystal's structure and ground state.", "A partly filled 5f shell has several states in r²SCAN, and a calculation can end in one that is up to 0.1 eV per atom above the lowest, with another gap and another ranking of the magnetic orders.", "The ground state's moments on uranium are the spins alone, without the orbital moments that spin–orbit coupling brings. The real moments on uranium, and their order, may be quite different, or they may vanish.", "r²SCAN puts the filled 5f levels of uranium too high and the empty ones too low, so the real gap may be much wider than r²SCAN's.", "With spin–orbit coupling a gap in r²SCAN+rVV10 is usually too narrow, so it needn't be nearer the real one than the gap without.", "r²SCAN+rVV10 can choose the wrong magnetic order, or give one to a crystal that really has none."], "caution": "The crystal's structure or ground state is in some doubt; see the notes after the results.", "structure": {"cell": {"a": 6.664, "c": 12.59}, "sites": [["Ac", "2b", 0, 0, 0], ["U", "2c", "1/3", "2/3", 0.25], ["Hf", "2d", "2/3", "1/3", 0.25], ["S", "12i", 0.0084, 0.3765, 0.6325]], "relaxed_in": "r²SCAN+rVV10", "starting_structure": "a calculated one from the Alexandria database"}, "values": {"filled_shells": {"Ac 6d": {"electrons_per_atom": 1.5, "centre_eV": null, "lower_mark_eV": null, "upper_mark_eV": -1.3}, "Ac 5f": {"electrons_per_atom": 0.4, "centre_eV": -2.85, "lower_mark_eV": -10.9, "upper_mark_eV": -1.0}, "U 6d": {"electrons_per_atom": 2.6, "centre_eV": null, "lower_mark_eV": null, "upper_mark_eV": -1.6}, "U 5f": {"electrons_per_atom": 2.8, "centre_eV": -0.9, "lower_mark_eV": -2.5, "upper_mark_eV": 0.0}, "Hf 5d": {"electrons_per_atom": 2.5, "centre_eV": null, "lower_mark_eV": null, "upper_mark_eV": -1.7}, "S 3p": {"electrons_per_atom": 4.5, "centre_eV": -2.16, "lower_mark_eV": -3.6, "upper_mark_eV": -0.8}}, "shares_within_0.3_eV_of_the_valence_band_top_percent": {"U 5f": 96, "S 3p": 3}, "shares_within_0.3_eV_of_the_conduction_band_bottom_percent": {"U 5f": 67, "S 3p": 14, "Hf 5d": 10, "Ac 6d": 3, "U 6d": 2, "Ac 5f": 1, "the rest": 3}, "shares_of_the_highest_filled_state_percent": {"U 5f": 94, "S 3p": 5}, "shares_of_the_lowest_empty_state_percent": {"U 5f": 69, "Hf 5d": 12, "S 3p": 11, "U 6d": 2, "Ac 6d": 2, "Ac 5f": 1, "the rest": 3}}, "ground_state": {"method": "r²SCAN+rVV10", "program": "our DFT code", "energy_above_hull_meV_per_atom": 85, "magnetic_order": "antiferromagnetic"}, "notes_on_the_results": {"notes": ["Part of Ac 6d lies far down, among the s bands, which pull its lower mark down to −12.0 eV, and can pull its centre too, which comes out at −4.20 eV, so neither is given as a value.", "Part of U 6d lies far down, among the s bands, which pull its lower mark down to −12.0 eV, and can pull its centre too, which comes out at −4.59 eV, so neither is given as a value.", "Part of Hf 5d lies far down, among the s bands, which pull its lower mark down to −11.0 eV, and can pull its centre too, which comes out at −3.60 eV, so neither is given as a value.", "Energies are from the valence-band top, and states are counted down to −12 eV, or −17 for Ac 6d, U 6d, Hf 5d and S 3p. A shell may have gaps between its marks, so its centre is a mean and needn't be a level. Weight in a distant band can pull a mark far out, and the centre too.", "The remaining notes are on the crystal's structure and ground state.", "The ground state's band edges weren't searched for again with spin–orbit coupling, so its gap with that may be too wide."]}, "run_times": {"this_property": ["Our DFT code, r²SCAN+rVV10 single point with density of states (36 atoms, 36 k-points, 225-point k-mesh for the density of states, spin-polarised): 6.0 min on 16 vCPUs (Intel Xeon)."]}}